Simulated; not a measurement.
{"title": "CH₃F adding across the Si–N back bond (to *NH) of (*N)₂(*NH)SiF, on amorphous Si₃N₄ with 4.3 F and 4.3 NH per nm², at site 2", "sort": "addition across a back bond", "process": "chemical etching, by neutral molecules or atoms in a vacuum, with no ions, light or solvent", "equation": "(*N)₂(*NH)SiF + CH₃F(g) → (*N)₂SiF₂···*NH(CH₃)", "notation": "A star marks an atom that is bound to the rest of the solid, a dot a dangling bond, and (g) one molecule or atom in the gas.", "surface": "amorphous Si₃N₄ with 4.3 F and 4.3 NH per nm². The values are those of this slab's site 2 alone, and a glass's other sites can differ widely, even with the same formula.", "molecules": ["CH₃F, fluoromethane"], "series": [{"series": "A molecule breaks one of a surface atom's bonds (the proton's relay: none; the surface: amorphous Si₃N₄ with 4.3 F and 4.3 NH per nm²; the site: 2; the bond: to *NH (a back bond); the atom's end groups: F; the atom's bonds to the solid: 3)", "what_changes": "the etchant", "here": "CH₃F"}, {"series": "A molecule breaks one of a surface atom's bonds (the etchant: CH₃F; the proton's relay: none; the atom's end groups: F; the atom's bonds to the solid: 3; the kind of bond: one to the solid)", "what_changes": "the surface and its site", "here": "amorphous Si₃N₄ with 4.3 F and 4.3 NH per nm²; site 2; (*N)₂(*NH)SiF; bond to *NH (a back bond)"}, {"series": "A molecule breaks one of a surface atom's bonds (the etchant: CH₃F; the proton's relay: none; the surface: amorphous Si₃N₄ with 4.3 F and 4.3 NH per nm²; the site: 2; the atom's end groups at first: F; the kind of bond: one to the solid; the earlier steps' gas: HF)", "what_changes": "the number of earlier steps on that atom", "here": "0, (*N)₂(*NH)SiF, bond to *NH (a back bond)"}], "method": {"slab": "The slab was cut from a glass that learned NEP potentials quenched from the melt, and that r²SCAN+rVV10 relaxed to zero stress. Its lower part is held, and the cut bonds there are capped with H. The learned PET-MAD-S 1.6 annealed both the glass and the slab's top, and r²SCAN+rVV10 then chose among several forms. For this record DFT relaxed all but the 39 held atoms of the slab's 95 (Si₃₁N₄₁H₁₈F₅), in a periodic cell of 10.73 by 10.87 Å at 87° (1.16 nm²) that is 25 Å high. The cell's sides and the held atoms' places were set beforehand, with our DFT code, another plane-wave PAW code.", "dft": "Plane-wave PAW DFT in VASP 6.6.1, with a cutoff of 500 eV, the Γ point alone, Gaussian smearing of 0.01 eV and a dipole correction. Each gas is one molecule in a box, at the same cutoff. The PAW datasets are VASP's C_GW_new, F_GW_new, H_GW, N_GW_new and Si, whose projectors are applied in real space on slabs. Structures were converged on r²SCAN+rVV10's own forces, to 0.03 eV/Å unless a doubt says otherwise, by our optimiser, in which a learned potential only chooses the next point. Each energy is then a single point from a fresh start, with its total moment held at a whole number. Where a closed shell on a slab had orbitals that polarise easily, or a narrow gap, a start with opposed moments was tried too, and a triplet if that won, if the gap was narrow or, in r²SCAN+rVV10, if one atom had filled and empty levels close together. A molecule with a small gap was tried at other total moments. Other methods began from r²SCAN+rVV10's moments, and on a slab kept an open shell's total. The lowest state is given, and that search can miss a lower one. The values in HSE06-D3(BJ), rev-vdW-DF2 and RPBE are such single points on r²SCAN+rVV10's structures, and not those methods' own minima or saddles. RPBE has no dispersion term, so can put a state that dispersion binds, as it does a large adsorbed molecule, far too high. Short launches in RPBE start each run, seed its spins, and print the charges of r²SCAN+rVV10's orbitals, which they then hold still. Their energies and forces, of which VASP can warn, aren't used. HSE06's exact exchange is on VASP's coarser grid (PRECFOCK = Fast), which by an estimate puts about 1% of such cases off by 0.02 to 0.05 eV, or over 10% of a small value.", "search": "Paths were searched with the potential PET-MAD (PET-MAD-S 1.6, learned from r²SCAN without spin), with D3(BJ) added. From 1 choice of reacting atoms it relaxed 95 poses with the bonds half made, tried to climb from 3 of them to saddles, and drove the bonds from 10 other starts, and found 10 paths, repeats included. One of the lowest paths was then tried in DFT. Each saddle has a negative curvature in DFT, and was followed down on both sides. A lower path, or another reaction altogether, may exist. Any barrier between the gas and the path's start wasn't searched for in DFT. Beside those counts, a second search from 21 new starts, with another learned potential, offered DFT no further path. The lowest product was also sought by a second search, from new starts.", "zero_point_terms": "They are harmonic, from the vibrations of 12 atoms at and around the reacting bonds, with all the others held. DFT's are from central differences of 0.03 Å, which soften the turning of an X–H, so that a free H₂'s or HF's reads up to about 200i cm⁻¹. "}, "known_errors": ["Where 17 saddles from the same search were set against experiments, mostly for small molecules on silicon and metals, r²SCAN+rVV10's energy from the gas was off by 0.38 eV on average (70% of their mean size), and too low in 16. Against seven measured activation energies of eliminations from silanes, halodisilanes and germanes in the gas, r²SCAN+rVV10 with zero-point terms was off by 0.18 eV on average (8%), and missed our mark on the changes between like reactions (0.28 eV off, or about 100% of their mean size). On those molecules ωB97M-V (7%) and CCSD(T) (5%) met our marks. The highest step of one atom's removal didn't predict the measured activation energies of eight whole etches of Si and SiO₂, and missed our mark. Three of those, all by halogens or their atoms, had a stage for which no path to a stable product was found, and the other five were off by 0.8 eV on average (about 80%). These checks, and any counts of repeated searches, are from calculations in our DFT code, another code. The quickest 26 of 28 steps that were searched afresh in both codes had the same sort of outcome, though in one a search found only a part of the path. Their r²SCAN+rVV10 barriers and other energies differed by a mean 0.018 eV (under 2%), and by at most 0.05 eV but for two reaction energies (0.13 and 0.28 eV), whose searches probably found different products. The other 2 weren't compared.", "In a random 44 steps with a whole barrier, a harder search from another seed moved that by a mean 0.04 eV (3%), and lowered no highest saddle by over 0.05 eV, but in two it found only a barrier 0.3 or 0.5 eV (5 or 48%) higher. Of eight with a partial or stray path, it lowered one by 1.05 eV (75% of those barriers' mean). Of 11 with no barrier, it gave a saddle in one. ", "Energies are electronic ones, extrapolated to no smearing, with no zero-point, thermal or entropy terms and no spin–orbit coupling. They hold for this slab and coverage, and the slab's size wasn't varied for this case."], "doubts": ["This is one patch of 1.2 nm² of one glass, whose sites differ from each other and from other patches'. Its top has tetrahedra that share an edge, which may be unusually reactive.", "Some of these results are doubtful; see the notes after them."], "reacting_bonds": {"mechanism_searched": "The reacting Si atom gains F, and its N gains CH₃. The learned potential found no product in which those two stay apart, so they may keep a dative bond (···).", "site_and_mechanism": "directly", "bonds_to_form": ["Si62–F100", "N68–C96"], "bonds_to_break": ["F100–C96"], "bonds_free_to_break_or_stay": ["Si62–N68"]}, "outcome": "Two saddles were found on the path.", "values": [{"quantity": "barrier, with further reactions", "definition": "The energy of saddle 1 less that of the path's start. It's the path's largest rise from a minimum to a later saddle. It isn't that of the equation as written, since other bonds have changed too (in saddle 1, N48–Si62 parted or parting).", "eV": {"r²SCAN+rVV10": 2.22, "HSE06-D3(BJ)": 2.65, "rev-vdW-DF2": 2.2, "RPBE": 2.2}, "agreement": "The slab's 3 methods with dispersion span 0.45 eV, or 20% of r²SCAN+rVV10's value.", "zero_point_term_to_add_eV": {"r²SCAN+rVV10": -0.04}}, {"quantity": "saddle's energy from the gas, with further reactions", "definition": "The energy of saddle 1 less that of the reactants apart. It's negative where the saddle lies below the gas's level. It isn't that of the equation as written, since other bonds have changed too (in saddle 1, N48–Si62 parted or parting).", "eV": {"r²SCAN+rVV10": 1.8, "HSE06-D3(BJ)": 2.27, "rev-vdW-DF2": 1.82, "RPBE": 2.18}, "agreement": "The slab's 3 methods with dispersion agree on the sign, and span 0.47 eV, or 26% of r²SCAN+rVV10's value. RPBE, without dispersion, has the same sign as r²SCAN+rVV10.", "zero_point_term_to_add_eV": {"r²SCAN+rVV10": -0.02}}, {"quantity": "reverse barrier, with further reactions", "definition": "The energy of saddle 1 less that of the path's end. It's the largest such rise on the way back from the path's end. It isn't that of the equation as written, since other bonds have changed too (in saddle 1, N48–Si62 parted or parting; in the path's end, N48–Si62 parted).", "eV": {"r²SCAN+rVV10": 4.15, "HSE06-D3(BJ)": 4.54, "rev-vdW-DF2": 3.82, "RPBE": 3.54}, "agreement": "The slab's 3 methods with dispersion span 0.72 eV, or 17% of r²SCAN+rVV10's value.", "zero_point_term_to_add_eV": {"r²SCAN+rVV10": -0.13}}, {"quantity": "adsorption energy", "definition": "The energy of the path's start less that of the reactants apart. It's negative where the gas binds, before it reacts. Only places near the reacting sites were searched.", "eV": {"r²SCAN+rVV10": -0.43, "HSE06-D3(BJ)": -0.38, "rev-vdW-DF2": -0.38, "RPBE": -0.01}, "agreement": "The slab's 3 methods with dispersion agree on the sign, and span 0.05 eV, or 12% of r²SCAN+rVV10's value.", "zero_point_term_to_add_eV": {"r²SCAN+rVV10": 0.03}}, {"quantity": "reaction energy, with further reactions", "definition": "The energy of the path's end less that of the reactants apart. It's negative where the step releases energy. The product is the minimum in which this path ends, and may not be the lowest. It isn't that of the equation as written, since other bonds have changed too (in the path's end, N48–Si62 parted).", "eV": {"r²SCAN+rVV10": -2.35, "HSE06-D3(BJ)": -2.27, "rev-vdW-DF2": -2.01, "RPBE": -1.36}, "agreement": "The slab's 3 methods with dispersion agree on the sign, and span 0.34 eV, or 14% of r²SCAN+rVV10's value. RPBE, without dispersion, has the same sign as r²SCAN+rVV10.", "zero_point_term_to_add_eV": {"r²SCAN+rVV10": 0.12}}], "notes": ["No rate is given, since the barrier or the vibrations that were calculated don't support one.", "HSE06-D3(BJ)'s values, and any that build on them, are less sure for saddle 1, where r²SCAN+rVV10's gap is under 0.3 eV, since exact exchange on so few k-points can open a false gap."], "states": {"about": "All of these are r²SCAN+rVV10's, unless a key names another method. An atom's number is its place in the cell, and a bonded neighbour is any atom within about 1.3 times the sum of the covalent radii, which at a saddle can be a mere contact. Energies count from the surface before the step, with any arriving gas far away. An imaginary wavenumber is from DFT's curvature along a direction that the optimiser's model gave, so its size is roughly a lower limit. Stiff vibrations are the harmonic ones above 1300 cm⁻¹, of the atoms around the reacting bonds alone. An atom's moment is that within its Voronoi cell. A slab's gap and edges are those of the whole thin slab at its k-points, surface states and underside included, so they aren't the material's own. Where a molecule has no bound empty level, its LUMO is a state of its box. The dipole is the whole cell's, and is positive where its positive end is on top. Bader's charges are from VASP's smooth valence density, in basins that critic2 found, and in tests lay up to 0.23 e from those of our DFT code (about 6% of Si's, and 10% of H's). ", "in_order": [{"state": "the surface before the step", "is": "a minimum", "lengths_Å": {"Si62–N68": 1.69}, "stiff_vibrations_per_cm": [3591], "bonded_neighbours_Å": {"Si62": "F92 1.59, N68 1.69, N56 1.80, N48 1.84", "N68": "H87 1.01, Si62 1.69, Si46 1.71"}, "bader_charges_e": {"Si62": 3.11, "N68": -2.0}, "gap_eV": {"r²SCAN+rVV10": 4.04, "HSE06-D3(BJ)": 4.97}, "band_edges_from_the_vacuum_eV": {"r²SCAN+rVV10": {"highest_filled": -6.24, "lowest_empty": -2.2}, "HSE06-D3(BJ)": {"highest_filled": -6.93, "lowest_empty": -1.96}}, "dipole_e_Å": -0.63, "angles_deg": {"Si62–N68–Si46": 113}}, {"state": "the arriving gas", "is": "a molecule of CH₃F", "lengths_Å": {"F100–C96": 1.39}, "stiff_vibrations_per_cm": [1467, 1481, 1483, 3018, 3108, 3110], "bonded_neighbours_Å": {"C96": "H99 1.09, H97 1.09, H98 1.09, F100 1.39", "F100": "C96 1.39"}, "bader_charges_e": {"C96": 0.56, "F100": -0.67}, "homo_lumo_gap_eV": {"r²SCAN+rVV10": 8.3, "HSE06-D3(BJ)": 9.04}}, {"state": "the path's start", "is": "a minimum", "energy_eV": -0.43, "lengths_Å": {"Si62–F100": 3.29, "N68–C96": 4.11, "F100–C96": 1.41, "Si62–N68": 1.69}, "stiff_vibrations_per_cm": [1462, 1473, 1478, 3039, 3139, 3146, 3569], "bonded_neighbours_Å": {"Si62": "F92 1.60, N68 1.69, N56 1.80, N48 1.84", "N68": "H87 1.01, Si62 1.69, Si46 1.71", "C96": "H98 1.09, H99 1.09, H97 1.09, F100 1.41", "F100": "C96 1.41"}, "bader_charges_e": {"Si62": 3.11, "N68": -2.0, "C96": 0.5, "F100": -0.69, "sum over the atoms from the gas": -0.01}, "gap_eV": {"r²SCAN+rVV10": 4.04, "HSE06-D3(BJ)": 4.97}, "dipole_e_Å": -0.39}, {"state": "saddle 1", "is": "a saddle", "energy_eV": 1.8, "lengths_Å": {"Si62–F100": 1.71, "N68–C96": 3.28, "F100–C96": 1.88, "Si62–N68": 1.68}, "angles_deg": {"C96–F100–Si62": 112, "N68–Si62–F100": 97, "F100–C96–N68": 51, "Si62–N68–C96": 65}, "imaginary_wavenumber_per_cm": 517, "stiff_vibrations_per_cm": [1446, 1451, 3063, 3256, 3282, 3505], "bonded_neighbours_Å": {"Si62": "F92 1.59, F100 1.71, N68 1.68, N56 1.68", "N68": "H87 1.01, Si62 1.68, Si46 1.73", "C96": "H97 1.08, H99 1.08, H98 1.09", "F100": "Si62 1.71"}, "bader_charges_e": {"Si62": 3.17, "N68": -1.98, "C96": 0.03, "F100": -0.74, "sum over the atoms from the gas": -0.23}, "moments_muB": {"cell": 0.0, "C96": -0.21}, "gap_eV": {"r²SCAN+rVV10": 0.0, "HSE06-D3(BJ)": 0.07}, "dipole_e_Å": 0.24, "other_bonds_since_the_reactants": "N48–Si62 parted"}, {"state": "intermediate 1", "is": "a minimum", "energy_eV": 0.71, "lengths_Å": {"Si62–F100": 1.59, "N68–C96": 3.2, "F100–C96": 3.36, "Si62–N68": 1.71}, "other_bonds_since_the_reactants": "N48–Si62 parted"}, {"state": "saddle 2", "is": "a saddle", "energy_eV": 0.94, "lengths_Å": {"Si62–F100": 1.59, "N68–C96": 2.56, "F100–C96": 2.83, "Si62–N68": 1.73}, "angles_deg": {"C96–F100–Si62": 91, "N68–Si62–F100": 107, "F100–C96–N68": 59, "Si62–N68–C96": 98}, "imaginary_wavenumber_per_cm": 308, "stiff_vibrations_per_cm": [1386, 1405, 3071, 3261, 3288, 3490], "bonded_neighbours_Å": {"Si62": "F92 1.58, F100 1.59, N56 1.69, N68 1.73", "N68": "H87 1.02, Si62 1.73, Si46 1.77", "C96": "H99 1.08, H97 1.08, H98 1.08", "F100": "Si62 1.59"}, "bader_charges_e": {"Si62": 3.2, "N68": -1.79, "C96": -0.09, "F100": -0.85, "sum over the atoms from the gas": -0.66}, "moments_muB": {"cell": 0.0, "C96": -0.51, "N48": 0.37, "N68": 0.23}, "gap_eV": {"r²SCAN+rVV10": 0.81, "HSE06-D3(BJ)": 1.46}, "dipole_e_Å": -0.47, "other_bonds_since_the_reactants": "N48–Si62 parted"}, {"state": "the path's end", "is": "a minimum", "energy_eV": -2.35, "lengths_Å": {"Si62–F100": 1.59, "N68–C96": 1.5, "F100–C96": 2.82, "Si62–N68": 1.7}, "stiff_vibrations_per_cm": [1450, 1476, 1503, 3033, 3105, 3150, 3529], "bonded_neighbours_Å": {"Si62": "F100 1.59, F92 1.60, N56 1.69, N68 1.70", "N68": "C96 1.50, Si62 1.70, Si46 1.73", "C96": "H98 1.09, H99 1.09, H97 1.09, N68 1.50", "F100": "Si62 1.59"}, "bader_charges_e": {"Si62": 3.19, "N68": -1.92, "C96": 0.26, "F100": -0.85, "sum over the atoms from the gas": -0.42}, "gap_eV": {"r²SCAN+rVV10": 4.38, "HSE06-D3(BJ)": 5.08}, "dipole_e_Å": -0.68, "other_bonds_since_the_reactants": "N48–H87 formed, and N48–Si62 and N68–H87 parted"}]}, "structures": {"about": "Positions in Å of the reacting groups and the atoms that hold them, with the vacuum along +z. The minima and saddles are r²SCAN+rVV10's. The slab is periodic in its plane, so two bonded atoms may be printed a cell apart.", "the path's start": "Si46 7.83 -0.52 11.52; N48 7.79 2.45 11.42; N56 4.75 1.27 12.21; Si62 6.46 1.74 12.49; N68 7.39 0.39 12.89; H87 7.29 -0.14 13.75; F92 6.30 2.78 13.69; C96 4.61 0.99 15.85; H97 3.67 1.29 15.38; H98 5.29 1.83 15.97; H99 4.41 0.51 16.81; F100 5.23 0.04 15.02", "saddle 1": "Si46 7.79 -0.37 11.49; N48 8.05 2.33 11.31; N56 4.55 1.21 12.39; Si62 6.01 1.39 13.22; N68 7.30 0.35 12.98; H87 7.46 -0.31 13.74; F92 6.28 2.90 13.60; C96 6.95 1.46 16.05; H97 6.36 2.25 16.49; H98 7.74 1.74 15.37; H99 7.00 0.51 16.57; F100 5.64 0.92 14.82", "saddle 2": "Si46 7.79 -0.41 11.48; N48 8.16 2.38 11.27; N56 4.55 1.17 12.34; Si62 5.87 1.27 13.39; N68 7.38 0.60 12.88; H87 8.17 1.01 13.37; F92 6.13 2.75 13.87; C96 8.06 -0.45 15.12; H97 7.85 0.45 15.68; H98 9.08 -0.65 14.79; H99 7.34 -1.25 15.12; F100 5.43 0.49 14.71", "the path's end": "Si46 7.75 -0.45 11.53; N48 8.10 2.55 11.33; N56 4.54 1.14 12.34; Si62 5.84 1.13 13.42; N68 7.30 0.39 12.97; H87 7.39 2.49 12.04; F92 6.13 2.64 13.84; C96 8.10 0.15 14.22; H97 7.97 0.99 14.91; H98 9.16 0.10 13.99; H99 7.80 -0.77 14.71; F100 5.35 0.43 14.77"}, "notes_on_the_results": {"doubts": ["By saddle 1, N48–Si62 parted too. The equation doesn't show that, and the energies include it.", "By the path's end, N68–H87 parted too. The equation doesn't show that, and the energies include it.", "In saddle 1 the slab has no gap over its k-points, as where a carrier spreads through it, so its total moment is only the one that was imposed. ", "The single point of saddle 1 has a force of 0.09 eV/Å, where the run that made its structure had 0.02."]}, "run_times": ["search for the lowest product with the learned potential PET-MAD and D3(BJ), 2 runs (100 atoms): 322 to 338 s each on 16 vCPUs (AMD EPYC, Intel Xeon).", "search for the step's paths with the learned potential PET-MAD and D3(BJ) (100 atoms): 3,605 s on 16 vCPUs (AMD EPYC).", "starts for a second search with the learned potential PET-MAD and D3(BJ) (100 atoms): 485 s on 8 vCPUs (AMD EPYC).", "searches for saddles and their ends with a learned potential, and not DFT (100 atoms): 140 s on one shared H100.", "r²SCAN+rVV10 relaxation in VASP, with the learned potential PET-MAD choosing the steps, 4 runs (95 to 100 atoms): 179 to 306 s each on 32 vCPUs (AMD EPYC).", "r²SCAN+rVV10 single point in VASP, after a rough start in RPBE, 12 runs (95 to 100 atoms): 165 to 4,328 s each on 32 vCPUs (AMD EPYC, Intel Xeon).", "r²SCAN+rVV10 relaxation of a molecule in VASP, with the learned potential PET-MAD choosing the steps (5 atoms): 391 s on 8 vCPUs (AMD EPYC).", "r²SCAN+rVV10 single point of a molecule in VASP, after a rough start in RPBE (5 atoms): 122 s on 8 vCPUs (AMD EPYC).", "r²SCAN+rVV10 search for saddles and their ends in VASP, with the learned potential PET-MAD choosing the steps, 2 runs (100 atoms): 11,798 to 59,196 s each on 32 vCPUs (AMD EPYC).", "first guesses at the step's saddles with the learned potential PET-MAD and D3(BJ) (100 atoms): 255 s on 16 vCPUs (Intel Xeon).", "relaxations with a learned potential, and not DFT (100 atoms): 48 s on one shared H100.", "rev-vdW-DF2 single point of a molecule in VASP, after a rough start in RPBE (5 atoms): 35 s on 8 vCPUs (AMD EPYC).", "RPBE single point of a molecule in VASP, after a rough start in RPBE (5 atoms): 16 s on 8 vCPUs (AMD EPYC).", "HSE06-D3(BJ) single point of a molecule in VASP, after a rough start in RPBE (5 atoms): 29 s on 8 vCPUs (AMD EPYC).", "rev-vdW-DF2 single point in VASP, after a rough start in RPBE, 5 runs (95 to 100 atoms): 93 to 1,373 s each on 16 vCPUs (AMD EPYC, Intel Xeon).", "RPBE single point in VASP, after a rough start in RPBE, 5 runs (95 to 100 atoms): 79 to 649 s each on 16 vCPUs (AMD EPYC, Intel Xeon).", "HSE06-D3(BJ) single point in VASP, after a rough start in RPBE, 5 runs (95 to 100 atoms): 143 to 8,997 s each on 32 vCPUs (AMD EPYC, Intel Xeon).", "r²SCAN+rVV10 force constants by finite differences in VASP, 5 runs (95 to 100 atoms): 1,469 to 18,273 s each on 32 vCPUs (AMD EPYC, Intel Xeon).", "r²SCAN+rVV10 force constants by finite differences in VASP (5 atoms): 581 s on 8 vCPUs (AMD EPYC)."]}